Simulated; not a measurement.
{"title": "Selective deposition: H₂ [hydrogen] on what Ru(EtCp)₂ [bis(ethylcyclopentadienyl)ruthenium] leaves on a disordered RuO₂ layer on Ru(0001), with 3.8 OH per nm² (a model of ruthenium's native oxide)", "notation": "A star marks what is bound to the surface. EtCp is ethylcyclopentadienyl. Where an atom is called the face's, it may be the fragment's.", "series": [{"series": "Selective deposition: H₂ [hydrogen] on what Ru(EtCp)₂ [bis(ethylcyclopentadienyl)ruthenium] leaves on each surface", "what_changes": "the surface"}, {"series": "Selective deposition: H₂ [hydrogen] on what each precursor leaves on a disordered RuO₂ layer on Ru(0001), with 3.8 OH per nm² (a model of ruthenium's native oxide)", "what_changes": "the precursor"}, {"series": "Selective deposition: each co-reactant on what Ru(EtCp)₂ [bis(ethylcyclopentadienyl)ruthenium] leaves on a disordered RuO₂ layer on Ru(0001), with 3.8 OH per nm² (a model of ruthenium's native oxide)", "what_changes": "the co-reactant"}], "method": {"slab": "The slab has 3 atomic layers of the metal, of which the lowest is held at the bulk's places, under 16 formula units of RuO₂ that a learned potential cooled from 1400 K. r²SCAN+rVV10 chose the places of three split water molecules, and then relaxed shaken forms and the potential's annealed ones, until 60 further shakes gained under 0.02 eV. It carries the product of the fastest first reaction that was found, Ru(EtCp)₂ → C₁₄H₁₇Ru* + H*, by C–H scission. For this record DFT relaxed all but the 25 held atoms of the slab's 165 (Ru₉₂C₁₄H₂₄O₃₅), in a periodic cell of 13.49 by 13.49 Å at 120° (1.57 nm²) that is 27.5 Å high.", "dft": "Plane-wave PAW DFT, with a cutoff of 540 eV (around which the plane waves fade out), the single k-point (0.25, 0.25), Gaussian smearing of 0.2 eV and a dipole correction. Each gas is one molecule in a box, at the same cutoff. Structures were converged on r²SCAN+rVV10's own forces, to 0.03 eV/Å unless a doubt says otherwise, by our optimiser, in which a learned potential only chooses the next point. Each energy is then a single point with a search for lower electronic states, magnetic ones included. The values in optB88-vdW, rev-vdW-DF2 and RPBE are such single points on r²SCAN+rVV10's structures, and not those methods' own minima or saddles. RPBE has no dispersion term, so can put a state that dispersion binds, as it does a large adsorbed molecule, far too high.", "search_for_poses": "The bound state is the lowest unreacted one that the searches for reactions met, so only places near the reacting sites were tried.", "search_for_reactions": "The sorts of reaction were chosen by rule, from the molecule's groups and the face's sites. Each was searched with the potential PET-MAD (PET-MAD-S 1.6, learned from r²SCAN without spin), with D3(BJ) added, from many docked starts at a few sites of each kind, by climbing from half-made bonds and by driving them. DFT followed the likeliest paths of the likeliest sorts, going by their tops and by how firmly their products are held. A product is its own path's, and a lower one may lie at another site. A saddle has a negative curvature in DFT, and was followed down on both sides. No barrier was searched for between the gas, the bound state and a path's own start. A lower path, or another reaction altogether, may exist.", "warnings": "The optimiser's points go through the program's interface for dynamics, which can warn of a trajectory's energy whenever the search jumps to an unrelated structure. A real change of electronic state at a given structure shows against its single point, and is then listed as a doubt.", "states": "All of these are r²SCAN+rVV10's, unless a key names another method. An atom's number is its place in the cell, and a bonded neighbour is any atom within about 1.3 times the sum of the covalent radii, which at a saddle can be a mere contact. Energies count from the surface before the step, with any arriving gas far away. An imaginary wavenumber is from DFT's curvature along a direction that the optimiser's model gave, so its size is a lower limit. Atoms' moments are Hirshfeld's. Where a molecule has no bound empty level, its LUMO is a state of its box. The dipole is the whole cell's, and is positive where its positive end is on top. Lists of vibrations hold the other atoms still, and so can give a smaller imaginary one. Positions are those of the molecule and the atoms that hold it, with the vacuum along +z."}, "known_errors": ["This method's transition states missed our check against measurements: r²SCAN+rVV10 put 18 of 19, mostly of small molecules on silicon and metals, lower against the gas than experiments do, and was off by 0.38 eV on average (76% of their mean size, or 3.7 decades in a rate at 250 °C), and rev-vdW-DF2 by 0.30 eV (59%). A second check judged r²SCAN+rVV10's mean errors by pass marks that we fixed beforehand. Its measurements are mostly of small molecules, and its desorptions mostly of weakly bound ones, near 200 K. The 55 free-energy barriers to desorption from metals were 22% off, mostly too high, which passes, but is no better than guessing one value for all (rev-vdW-DF2 was 30% off, mostly too low, and misses). Without Au and Ag r²SCAN+rVV10's error is 32%, which would miss. The 31 on bare oxides and graphite were 18% off, which passes (rev-vdW-DF2 was 29% off, and misses). The 20 prefactors of desorption were 1.5 decades off, mostly too high, which only just passes, but is no better than guessing one value for all. The 16 free-energy barriers to a first reaction on metals were 26% off, mostly too low, which misses (rev-vdW-DF2 was 26% off, mostly too low, and misses). The 14 free-energy barriers to a layer's decomposition on metals were 51% off, mostly too high, which misses, and is no better than guessing one value for all (rev-vdW-DF2 was 50% off, and misses). The worst was four times too high, in a perfect layer that left its fragments no free site, and 3 more layers gave no value. The 10 chances that a precursor reacts at a collision were 4.2 decades off, too high in 8, which misses, and is no better than guessing one value for all (rev-vdW-DF2 was 4.0 decades off, too high in 8, and misses). About half of those references are our estimates from the dose that saturates a face, whereas the calculation is for its best site. The 12 chances that H₂ or CH₄ reacts at a collision with a metal were 1.6 decades off, too high in 12, which passes (rev-vdW-DF2 was 1.0 decades off, too high in 10, and passes). The 43 full layers' densities were 27% off, which misses. On metals the outcome was right for 42 of 43 molecules that react on heating, and 18 of 27 that leave whole, which misses. Another 5 of its slowest cases hadn't ended. No rate was checked for a precursor of Mo, Ru or Hf, on a native oxide, or for any precursor on a layer.", "In r²SCAN+rVV10, 39 bound states moved by 0.02 eV on average (1% of the binding), and by 0.2 eV at most. The tops of 34 fastest reactions moved by 0.11 eV (11% of the barrier): four were lower by 0.1 to 0.5 eV, and three were higher, the worst by 0.8 and 1.2 eV. Once a slower reaction's top fell by 0.5 eV, which made it the fastest. Both searches share their potentials and their rules for sites, so they can miss the same path.", "Outside the rates, energies are electronic ones, extrapolated to no smearing, with no zero-point, thermal or entropy terms and no spin–orbit coupling. They hold for this slab and coverage, and the slab's size wasn't varied for this case.", "The face is one ideal slab, without steps, defects or impurities other than any that its description names, and it carries one such molecule in each cell.", "These are calculated steps on ideal slabs, and no forecast of whether or where a film grows, even where the methods agree. A rule that we built on such steps called 22 of 50 published cases of selective deposition rightly (44%), where always saying “no selectivity” gets 25."], "doubts": ["The fragment is taken as given. By r²SCAN+rVV10 at 250 °C and 10 Pa it forms at 10^3.5 s⁻¹ for each site, and falls back at 10^0.3 s⁻¹. That first reaction has doubts of its own.", "Some of these results are doubtful; see the notes after them."], "binding": {"value": {"quantity": "adsorption energy, which is negative where it binds. With its sign turned it's the barrier to desorption, if none lies in the way of adsorption", "eV": {"r²SCAN+rVV10": -0.06, "optB88-vdW": -0.08, "rev-vdW-DF2": -0.06, "RPBE": 0.03}, "agreement": "The slab's 3 methods with dispersion agree on the sign, and span 0.02 eV, about a value near zero."}, "held_by": "no bond or hydrogen bond, going by distances", "shortest_distances_Å": {"its H to the face's O": 2.69}, "states": {"the surface alone": {"bonded_neighbours_Å": {"O130": "H131 0.97, Ru118 2.11, Ru94 2.16", "H131": "O130 0.97"}, "bader_charges_e": {"O130": -1.09, "H131": 0.56}, "moments_muB": {"cell": -1.77, "O130": 0.0, "H131": 0.0}, "work_function_eV": 3.48, "cell's_moment_by_method_muB": {"r²SCAN+rVV10": 1.8, "rev-vdW-DF2": 0.0, "optB88-vdW": 0.0, "RPBE": 0.4}, "dipole_e_Å": 1.56}, "the free molecule": {"bonded_neighbours_Å": {"H166": "H167 0.74", "H167": "H166 0.74"}, "bader_charges_e": {"H166": 0.0, "H167": 0.0}, "homo_lumo_gap_eV": {"r²SCAN+rVV10": 10.91}}, "the bound molecule": {"bonded_neighbours_Å": {"O130": "H131 0.97, Ru118 2.11, Ru94 2.16", "H131": "O130 0.97", "H166": "H167 0.74", "H167": "H166 0.74"}, "bader_charges_e": {"O130": -1.09, "H131": 0.56, "H166": -0.02, "H167": 0.02, "sum over the atoms from the gas": 0.0}, "moments_muB": {"cell": -1.88, "O130": 0.0, "H131": 0.0, "H166": 0.0, "H167": 0.0}, "work_function_eV": 3.5, "dipole_e_Å": 1.54}}, "vibrations": {"method": "r²SCAN+rVV10, harmonic, with imaginary wavenumbers written as negative", "moving_atoms": "H2", "zero_point_energy_less_the_reactants_eV": 0.05, "wavenumbers_per_cm": [4382, 268, 172, 138, 128, 82]}, "positions_Å": "Ru94 -0.21 23.07 12.38; Ru118 -1.46 25.47 13.81; O130 -0.67 23.61 14.42; H131 -1.45 23.09 14.66; H166 -1.39 23.25 17.72; H167 -1.12 23.46 17.06"}, "notes_on_the_binding": ["In optB88-vdW the atoms' moments differ much from r²SCAN+rVV10's in the surface alone and the bound molecule.", "In rev-vdW-DF2 the atoms' moments differ much from r²SCAN+rVV10's in the surface alone and the bound molecule.", "In RPBE the atoms' moments differ much from r²SCAN+rVV10's in the surface alone and the bound molecule."], "reactions": [{"sort": "transfer of its hydrogen to the fragment's EtCp", "equation": "Ru(EtCp)(C₇H₈)* + H₂ → RuH(C₇H₈)* + EtCpH", "reacting_bonds": {"where_the_path's_search_began": "at the grafted Ru, with the molecule's hydrogen going straight to the EtCp", "bonds_to_form": ["H167–C134", "Ru133–H166"], "bonds_to_break": ["H166–H167"], "bonds_free_to_break_or_stay": ["Ru133–C134", "Ru133–C135", "Ru133–C138", "Ru133–C139", "Ru133–C140"]}, "outcome": "Two saddles were found on the path. DFT relaxed another start at this site to a minimum with the by-product still adsorbed, and that gives the products on the surface. No way to it was joined. The by-product was then taken away and the rest relaxed by DFT, with no saddle for its leaving searched for.", "doubts": ["Some of these results are doubtful; see the notes after them."], "values": [{"quantity": "barrier, from the bound molecule to the highest saddle", "eV": {"r²SCAN+rVV10": 1.54, "optB88-vdW": 1.45, "rev-vdW-DF2": 1.52, "RPBE": 1.61}, "agreement": "The slab's 3 methods with dispersion span 0.09 eV, or 6% of r²SCAN+rVV10's value."}, {"quantity": "energy of the highest saddle, from the reactants apart", "eV": {"r²SCAN+rVV10": 1.47, "optB88-vdW": 1.36, "rev-vdW-DF2": 1.45, "RPBE": 1.64}, "agreement": "The slab's 3 methods with dispersion agree on the sign, and span 0.11 eV, or 7% of r²SCAN+rVV10's value. RPBE, without dispersion, has the same sign as r²SCAN+rVV10."}, {"quantity": "reaction energy with all the products on the surface, from the reactants apart", "eV": {"r²SCAN+rVV10": 0.37, "optB88-vdW": 0.43, "rev-vdW-DF2": 0.49, "RPBE": 0.82}, "agreement": "The slab's 3 methods with dispersion agree on the sign, and span 0.12 eV, or 32% of r²SCAN+rVV10's value. RPBE, without dispersion, has the same sign as r²SCAN+rVV10."}, {"quantity": "reaction energy with the by-product in the gas, from the reactants apart", "eV": {"r²SCAN+rVV10": 0.99, "optB88-vdW": 1.15, "rev-vdW-DF2": 1.01, "RPBE": 0.49}, "agreement": "The slab's 3 methods with dispersion agree on the sign, and span 0.16 eV, or 16% of r²SCAN+rVV10's value. RPBE, without dispersion, has the same sign as r²SCAN+rVV10."}, {"quantity": "desorption energy of the by-product, which includes the surface's relaxation afterwards, with no barrier searched for", "eV": {"r²SCAN+rVV10": 0.62, "optB88-vdW": 0.72, "rev-vdW-DF2": 0.53, "RPBE": -0.33}, "agreement": "The slab's 3 methods with dispersion agree on the sign, and span 0.19 eV, or 31% of r²SCAN+rVV10's value. RPBE, without dispersion, has the opposite sign to r²SCAN+rVV10."}], "notes": ["Where two minima follow each other on the path, the saddle between them wasn't located. They can differ in conformation or in bonding.", "In optB88-vdW the atoms' moments differ much from r²SCAN+rVV10's in the surface before the step, the path's start, saddle 1, saddle 2, the path's end, the surface after the step, the products together on the surface and the product without its by-product.", "In rev-vdW-DF2 the atoms' moments differ much from r²SCAN+rVV10's in the surface before the step, the path's start, saddle 1, saddle 2, the path's end, the surface after the step, the products together on the surface and the product without its by-product.", "In RPBE the atoms' moments differ much from r²SCAN+rVV10's in the surface before the step, the path's start, saddle 1, saddle 2, the path's end, the surface after the step, the products together on the surface and the product without its by-product."], "states": [{"state": "the path's start", "is": "a minimum", "energy_eV": -0.06, "lengths_Å": {"H167–C134": 4.64, "Ru133–H166": 4.29, "H166–H167": 0.74, "Ru133–C134": 2.22, "Ru133–C135": 2.26, "Ru133–C138": 2.21, "Ru133–C139": 2.16, "Ru133–C140": 2.17}, "bonded_neighbours_Å": {"Ru133": "11 C at 2.09 to 2.38", "C134": "H141 1.08, C140 1.42, C135 1.43, Ru133 2.22", "C135": "C134 1.43, C138 1.43, C136 1.49, Ru133 2.26", "C138": "H147 1.08, C139 1.43, C135 1.43, Ru133 2.21", "C139": "H148 1.08, C138 1.43, C140 1.43, Ru133 2.16", "C140": "H149 1.08, C134 1.42, C139 1.43, Ru133 2.17", "H166": "H167 0.74", "H167": "H166 0.74"}, "bader_charges_e": {"Ru133": 0.79, "C134": -0.08, "C135": -0.07, "C138": -0.12, "C139": -0.11, "C140": -0.09, "H166": -0.02, "H167": 0.02, "sum over the atoms from the gas": 0.0}, "moments_muB": {"cell": -1.88, "Ru133": 0.0, "C134": 0.0, "C135": 0.0, "C138": 0.0, "C139": 0.0, "C140": 0.0, "H166": 0.0, "H167": 0.0}, "work_function_eV": 3.5, "dipole_e_Å": 1.54}, {"state": "saddle 1", "is": "a saddle", "energy_eV": 1.47, "lengths_Å": {"H167–C134": 3.62, "Ru133–H166": 2.24, "H166–H167": 0.77, "Ru133–C134": 2.2, "Ru133–C135": 2.17, "Ru133–C138": 2.14, "Ru133–C139": 2.15, "Ru133–C140": 2.2}, "angles_deg": {"H166–H167–C134": 92, "Ru133–C134–H167": 40, "H167–H166–Ru133": 91, "C134–Ru133–H166": 114, "C135–Ru133–H166": 138, "C138–Ru133–H166": 109, "C139–Ru133–H166": 74, "C140–Ru133–H166": 79}, "imaginary_wavenumber_per_cm": 318, "bonded_neighbours_Å": {"Ru133": "10 C at 2.14 to 2.51", "C134": "H141 1.08, C140 1.40, C135 1.44, Ru133 2.20", "C135": "C134 1.44, C138 1.44, C136 1.49, Ru133 2.17", "C138": "H147 1.08, C139 1.42, C135 1.44, Ru133 2.14", "C139": "H148 1.08, C138 1.42, C140 1.44, Ru133 2.15", "C140": "H149 1.08, C134 1.40, C139 1.44, Ru133 2.20", "H166": "H167 0.77", "H167": "H166 0.77"}, "bader_charges_e": {"Ru133": 0.75, "C134": -0.06, "C135": -0.07, "C138": -0.1, "C139": -0.1, "C140": -0.07, "H166": -0.06, "H167": 0.06}, "moments_muB": {"cell": -1.68, "Ru133": -0.29, "C134": 0.0, "C135": 0.04, "C138": -0.01, "C139": -0.01, "C140": -0.01, "H166": -0.03, "H167": -0.03}, "work_function_eV": 3.61, "dipole_e_Å": 1.44, "other_bonds_since_the_reactants": "Ru133–C152 parted"}, {"state": "intermediate 1", "is": "a minimum", "energy_eV": 0.69, "lengths_Å": {"H167–C134": 2.81, "Ru133–H166": 1.58, "H166–H167": 1.75, "Ru133–C134": 2.27, "Ru133–C135": 2.33, "Ru133–C138": 2.25, "Ru133–C139": 2.23, "Ru133–C140": 2.22}, "other_bonds_since_the_reactants": "Ru133–H167 formed, and Ru133–C151 and Ru133–C152 parted"}, {"state": "intermediate 2", "is": "a minimum", "energy_eV": 0.61, "lengths_Å": {"H167–C134": 2.52, "Ru133–H166": 1.59, "H166–H167": 1.58, "Ru133–C134": 2.23, "Ru133–C135": 2.33, "Ru133–C138": 2.28, "Ru133–C139": 2.18, "Ru133–C140": 2.18}, "other_bonds_since_the_reactants": "Ru133–H167 formed, and Ru133–C151 and Ru133–C152 parted"}, {"state": "saddle 2", "is": "a saddle", "energy_eV": 1.02, "lengths_Å": {"H167–C134": 1.39, "Ru133–H166": 1.58, "H166–H167": 2.1, "Ru133–C134": 2.18, "Ru133–C135": 2.3, "Ru133–C138": 2.29, "Ru133–C139": 2.22, "Ru133–C140": 2.2}, "angles_deg": {"H166–H167–C134": 105, "Ru133–C134–H167": 52, "H167–H166–Ru133": 53, "C134–Ru133–H166": 95, "C135–Ru133–H166": 133, "C138–Ru133–H166": 135, "C139–Ru133–H166": 99, "C140–Ru133–H166": 76}, "imaginary_wavenumber_per_cm": 424, "bonded_neighbours_Å": {"Ru133": "H166 1.58, H167 1.72, 9 C at 2.17 to 2.30", "C134": "H141 1.09, H167 1.39, C140 1.46, C135 1.48, Ru133 2.18", "C135": "C138 1.40, C134 1.48, C136 1.49, Ru133 2.30", "C138": "H147 1.08, C135 1.40, C139 1.45, Ru133 2.29", "C139": "H148 1.08, C140 1.41, C138 1.45, Ru133 2.22", "C140": "H149 1.08, C139 1.41, C134 1.46, Ru133 2.20", "H166": "Ru133 1.58", "H167": "C134 1.39, Ru133 1.72"}, "bader_charges_e": {"Ru133": 0.71, "C134": -0.1, "C135": -0.07, "C138": -0.09, "C139": -0.1, "C140": -0.07, "H166": 0.0, "H167": 0.06}, "moments_muB": {"cell": -1.78, "Ru133": 0.0, "C134": 0.0, "C135": 0.0, "C138": 0.0, "C139": 0.0, "C140": 0.0, "H166": 0.0, "H167": 0.0}, "work_function_eV": 3.73, "dipole_e_Å": 1.34, "other_bonds_since_the_reactants": "Ru133–C151 and Ru133–C152 parted"}, {"state": "the path's end", "is": "a minimum", "energy_eV": 0.52, "lengths_Å": {"H167–C134": 1.1, "Ru133–H166": 1.55, "H166–H167": 3.6, "Ru133–C134": 2.91, "Ru133–C135": 2.87, "Ru133–C138": 2.53, "Ru133–C139": 2.14, "Ru133–C140": 2.22}, "bonded_neighbours_Å": {"Ru133": "H166 1.55, C156 2.13, C139 2.14, C155 2.14, C150 2.22, C140 2.22, C154 2.23, C138 2.53, O127 2.13", "C134": "H141 1.10, H167 1.10, C140 1.50, C135 1.51", "C135": "C138 1.36, C136 1.49, C134 1.51", "C138": "H147 1.08, C135 1.36, C139 1.46, Ru133 2.53", "C139": "H148 1.08, C140 1.41, C138 1.46, Ru133 2.14", "C140": "H149 1.08, C139 1.41, C134 1.50, Ru133 2.22", "H166": "Ru133 1.55", "H167": "C134 1.10"}, "bader_charges_e": {"Ru133": 0.87, "C134": 0.04, "C135": -0.05, "C138": -0.09, "C139": -0.12, "C140": -0.09, "H166": -0.02, "H167": 0.01}, "moments_muB": {"cell": -0.19, "Ru133": 0.0, "C134": 0.0, "C135": 0.0, "C138": 0.0, "C139": 0.0, "C140": 0.0, "H166": 0.0, "H167": 0.0}, "work_function_eV": 4.23, "dipole_e_Å": 0.9, "other_bonds_since_the_reactants": "O127–Ru133 formed, and Ru82–O127, Ru133–C151 and Ru133–C152 parted"}, {"state": "the leaving gas", "is": "a molecule of C₇H₁₀", "lengths_Å": {"H167–C134": 1.1}, "bonded_neighbours_Å": {"C134": "H141 1.10, H167 1.10, C140 1.50, C135 1.50", "C135": "C138 1.35, C136 1.49, C134 1.50", "C138": "H147 1.08, C135 1.35, C139 1.46", "C139": "H148 1.08, C140 1.35, C138 1.46", "C140": "H149 1.08, C139 1.35, C134 1.50", "H167": "C134 1.10"}, "bader_charges_e": {"C134": 0.01, "C135": -0.04, "C138": -0.05, "C139": -0.04, "C140": -0.05, "H167": 0.02}, "homo_lumo_gap_eV": {"r²SCAN+rVV10": 3.97}}, {"state": "the products together on the surface", "bonded_neighbours_Å": {"Ru133": "H166 1.72, C151 2.07, C150 2.15, C154 2.17, C156 2.22, C155 2.25, C152 2.41, O127 2.10, Ru88 2.63", "C134": "H141 1.10, H167 1.10, C140 1.50, C135 1.50", "C135": "C138 1.35, C136 1.49, C134 1.50", "C138": "H147 1.08, C135 1.35, C139 1.46", "C139": "H148 1.08, C140 1.35, C138 1.46", "C140": "H149 1.08, C139 1.35, C134 1.50", "H166": "Ru85 1.72, Ru133 1.72", "H167": "C134 1.10"}, "bader_charges_e": {"Ru133": 0.82, "C134": 0.01, "C135": -0.04, "C138": -0.04, "C139": -0.04, "C140": -0.06, "H166": -0.19, "H167": 0.02}, "moments_muB": {"cell": -2.65, "Ru133": -0.02, "C134": 0.0, "C135": 0.0, "C138": 0.0, "C139": 0.0, "C140": 0.0, "H166": 0.0, "H167": 0.0}, "work_function_eV": 4.47, "dipole_e_Å": 0.69}, {"state": "the product without its by-product", "bonded_neighbours_Å": {"Ru133": "H166 1.72, C151 2.07, C150 2.16, C154 2.17, C156 2.22, C155 2.24, C152 2.42, O127 2.10, Ru88 2.62", "H166": "Ru133 1.72, Ru85 1.72"}, "bader_charges_e": {"Ru133": 0.82, "H166": -0.19}, "moments_muB": {"cell": -2.61, "Ru133": -0.02, "H166": 0.0}, "work_function_eV": 4.5, "dipole_e_Å": 0.67}], "vibrations_at_its_top": {"method": "r²SCAN+rVV10, harmonic, with imaginary wavenumbers written as negative", "moving_atoms": "C7H12ORu", "zero_point_energy_less_the_reactants_eV": 0.07, "wavenumbers_per_cm": [3945, 3726, 3249, 3234, 3223, 3210, 3116, 3099, 3082, 3028, 3017, 1498, 1482, 1471, 1468, 1444, 1395, 1382, 1371, 1321, 1275, 1258, 1222, 1066, 1061, 1052, 1041, 1031, 972, 915, 912, 891, 847, 844, 828, 826, 803, 735, 670, 617, 608, 576, 519, 467, 460, 416, 410, 362, 347, 337, 322, 258, 218, 205, 192, 160, 145, 138, 93, 77, 70, 51, -320]}, "positions_Å": {"saddle 1": "Ru133 2.13 22.93 16.98; C134 2.66 21.23 15.69; C135 3.55 21.30 16.83; C136 5.03 21.29 16.77; C137 5.55 19.84 16.70; C138 2.73 21.15 18.01; C139 1.38 21.01 17.60; C140 1.34 21.05 16.16; H141 2.96 21.36 14.67; H142 5.36 21.84 15.88; H143 5.44 21.79 17.65; H144 5.33 19.31 17.62; H145 6.63 19.84 16.53; H146 5.09 19.31 15.87; H147 3.09 21.15 19.02; H148 0.52 20.88 18.25; H149 0.46 21.00 15.54; H166 -0.07 23.21 17.27; H167 -0.17 23.34 16.51", "the product without its by-product": "Ru85 3.94 19.97 12.74; Ru133 3.39 22.25 14.81; H166 3.01 20.85 13.88"}, "notes_on_the_results": {"doubts": ["Another proposed path, which might be lower, came to nothing in DFT. The path has a hump, at which no saddle was found.", "The single point of the path's start has a force of 0.10 eV/Å, where the run that made its structure had 0.03.", "The single point of saddle 1 has a force of 0.10 eV/Å, where the run that made its structure had 0.01."]}}], "rates": {"about": "Rates are by transition-state theory, from each named method's energies on r²SCAN+rVV10's structures, with a value for each temperature. The spread is the range of the methods' logarithms. rev-vdW-DF2 and optB88-vdW are close kin, so their agreement shows little. Gases are ideal, with their translation, rigid rotation, symmetry number and spin. Calculated vibrations are r²SCAN+rVV10's harmonic ones, of the whole molecule and of the surface's light atoms that it engages. A small imaginary one counts as real, and any under 50 cm⁻¹ is raised to that. Every site is taken to cover 0.2 nm², to match the calculated one, to ignore its neighbours and to trap each molecule that strikes it while it's empty. Desorption follows from that by detailed balance. “At once” marks a constant over kT/h, about 10¹³ s⁻¹, where this theory fails and no spread is given. A reaction's rate is how fast an unreacted site is converted for good, if that were its only reaction. A product can fall back until its by-product leaves, or until a further step uses it up, which is assumed to take a second. Only the time that a site spends unreacted is counted, so a rate can exceed that step's. The rate includes the wait for a molecule, so it can't exceed the collisions, and methods that all reach that limit may still differ on the barrier. Tunnelling, other conformers and a weakly bound molecule's free gliding are left out, so the spread isn't the whole error. These are single steps on an ideal face, and not rates of growth.", "celsius": [150, 250, 350, 450], "gas_pressure_Pa": 10, "log10_collisions_with_a_site_per_second": [5.3, 5.2, 5.2, 5.1], "the_whole_molecule": {"vibrations": "calculated", "entropy_of_adsorption_J_per_mol_K_at_250_C_and_1_bar": -67, "desorption": {"log10_prefactor_per_second_at_250_C": 12.5, "log10_rate_constant_per_second": {"r²SCAN+rVV10": [12.8, 12.8, 12.7, 12.7], "rev-vdW-DF2": [12.8, 12.8, 12.7, 12.6], "optB88-vdW": [12.6, 12.6, 12.5, 12.5], "spread": [0.2, 0.2, 0.2, 0.2]}}, "log10_share_of_sites_taken_if_it_did_not_react": {"r²SCAN+rVV10": [-7.6, -7.6, -7.6, -7.5], "rev-vdW-DF2": [-7.6, -7.6, -7.5, -7.5], "optB88-vdW": [-7.3, -7.3, -7.4, -7.4], "spread": [0.3, 0.3, 0.2, 0.1]}}, "reactions": [{"equation": "Ru(EtCp)(C₇H₈)* + H₂ → RuH(C₇H₈)* + EtCpH", "vibrations": "calculated", "over_its_transition_state_from_the_bound_molecule": {"log10_prefactor_per_second_at_250_C": 11.3, "arrhenius_activation_energy_eV_at_250_C": {"r²SCAN+rVV10": 1.52, "rev-vdW-DF2": 1.5, "optB88-vdW": 1.43}, "log10_rate_constant_per_second": {"r²SCAN+rVV10": [-6.8, -3.4, -1.0, 0.7], "rev-vdW-DF2": [-6.6, -3.2, -0.8, 0.8], "optB88-vdW": [-5.8, -2.5, -0.3, 1.3], "spread": [1.0, 0.9, 0.7, 0.6]}}, "log10_reverse_rate_constant_per_second": {"r²SCAN+rVV10": [-0.8, 1.6, 3.2, 4.4], "rev-vdW-DF2": [0.8, 2.9, 4.3, 5.4], "optB88-vdW": [1.2, 3.2, 4.6, 5.6], "spread": [2.0, 1.6, 1.4, 1.2]}, "desorption_of_its_by_product": {"log10_prefactor_per_second_at_250_C": 16.2, "arrhenius_activation_energy_eV_at_250_C": {"r²SCAN+rVV10": 0.51, "rev-vdW-DF2": 0.42, "optB88-vdW": 0.61}, "log10_rate_constant_per_second": {"r²SCAN+rVV10": [10.2, 11.4, 12.1, 12.7], "rev-vdW-DF2": [11.3, 12.2, 12.9, "at once"], "optB88-vdW": [8.9, 10.3, 11.3, 11.9], "spread": [2.4, 1.9, 1.6, null]}}, "log10_chance_that_a_colliding_molecule_reacts_before_it_leaves": {"r²SCAN+rVV10": [-19.7, -16.1, -13.7, -12.0], "rev-vdW-DF2": [-19.4, -15.9, -13.5, -11.8], "optB88-vdW": [-18.3, -15.0, -12.8, -11.2], "spread": [1.4, 1.1, 0.9, 0.8]}, "log10_rate_per_site_per_second": {"r²SCAN+rVV10": [-14.4, -10.9, -8.5, -6.8], "rev-vdW-DF2": [-14.1, -10.7, -8.4, -6.7], "optB88-vdW": [-13.1, -9.8, -7.6, -6.0], "spread": [1.3, 1.1, 0.9, 0.8]}}]}, "notes_on_the_results": {"doubts": ["This is one patch of 1.6 nm², whose sites differ from each other and from other patches', and it has many forms of much the same energy. Its thickness and oxygen content were set, and not calculated. In r²SCAN+rVV10 some of its Ru have weak moments, which weren't checked against a measurement.", "The single point of the bound molecule has a force of 0.10 eV/Å, where the run that made its structure had 0.03."]}, "run_times": ["r²SCAN+rVV10 relaxation, with the learned potential PET-MAD choosing the steps, 4 runs (150 to 167 atoms): 1,659 to 3,154 s each on 16 vCPUs (AMD EPYC, Intel Xeon).", "r²SCAN+rVV10 single point, with a search for lower electronic states, 13 runs (150 to 167 atoms): 1,029 to 2,697 s each on 16 vCPUs (AMD EPYC, Intel Xeon).", "r²SCAN+rVV10 relaxation of a molecule in the DFT code, with the learned potential PET-MAD choosing the steps, 2 runs (2 to 17 atoms): 13 to 34 s each on 8 vCPUs (AMD EPYC).", "r²SCAN+rVV10 single point of a molecule in the DFT code, with a search for lower electronic states, 2 runs (2 to 17 atoms): 18 to 46 s each on 8 vCPUs (AMD EPYC).", "search for the step's paths with the learned potential PET-MAD and D3(BJ) (167 atoms): 3,515 s on 32 vCPUs (Intel Xeon).", "a run of the DFT code that needed more memory, 19 runs (165 to 167 atoms): 1,082 to 17,037 s each on 16 vCPUs (AMD EPYC, Intel Xeon).", "r²SCAN+rVV10 search for saddles and their ends in the DFT code, with the learned potential PET-MAD choosing the steps, 4 runs (167 atoms): 31,816 to 54,025 s each on 32 vCPUs (AMD EPYC, Intel Xeon).", "r²SCAN+rVV10 relaxation, with the learned potential PET-MAD choosing the steps, 3 runs (165 to 167 atoms): 1,243 to 4,666 s each on 32 vCPUs (AMD EPYC, Intel Xeon).", "anneals by molecular dynamics, and relaxations with a learned potential, and not DFT (150 atoms): 18 s on one shared H100.", "rev-vdW-DF2 single point of a molecule in the DFT code, with a search for lower electronic states, 2 runs (2 to 17 atoms): 10 to 48 s each on 8 vCPUs (AMD EPYC, Intel Xeon).", "optB88-vdW single point of a molecule in the DFT code, with a search for lower electronic states, 2 runs (2 to 17 atoms): 10 to 47 s each on 8 vCPUs (AMD EPYC, Intel Xeon).", "RPBE single point of a molecule in the DFT code, with a search for lower electronic states, 2 runs (2 to 17 atoms): 6 to 28 s each on 8 vCPUs (AMD EPYC, Intel Xeon).", "rev-vdW-DF2 single point, with a search for lower electronic states, 3 runs (150 to 167 atoms): 571 to 887 s each on 16 vCPUs (AMD EPYC, Intel Xeon).", "optB88-vdW single point, with a search for lower electronic states, 3 runs (150 to 167 atoms): 976 to 1,936 s each on 16 vCPUs (AMD EPYC, Intel Xeon).", "RPBE single point, with a search for lower electronic states, 3 runs (150 to 167 atoms): 598 to 725 s each on 16 vCPUs (AMD EPYC, Intel Xeon).", "rev-vdW-DF2 single points on 5 structures in the DFT code, with a search for lower electronic states (167 atoms): 2,924 s on 16 vCPUs (AMD EPYC).", "optB88-vdW single points on 5 structures in the DFT code, with a search for lower electronic states (167 atoms): 3,637 s on 16 vCPUs (AMD EPYC).", "RPBE single points on 5 structures in the DFT code, with a search for lower electronic states (167 atoms): 3,071 s on 16 vCPUs (AMD EPYC).", "r²SCAN+rVV10 force constants by finite differences in the DFT code, 12 runs (165 to 167 atoms): 1,374 to 3,582 s each on 32 vCPUs (AMD EPYC, Intel Xeon).", "r²SCAN+rVV10 force constants by finite differences in the DFT code, 2 runs (2 to 17 atoms): 25 to 455 s each on 8 vCPUs (AMD EPYC).", "r²SCAN+rVV10 force constants by finite differences in the DFT code, 12 runs (150 to 167 atoms): 1,356 to 5,036 s each on 16 vCPUs (AMD EPYC, Intel Xeon)."]}